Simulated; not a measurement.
{"film": "amorphous In–Ga–Zn oxide (In:Ga:Zn = 1:1:4)", "defect": "one added H", "method": "Plane-wave PAW DFT in VASP 6.6.1, with the potentials In_d, Ga_d_GW, Zn, O and H, at 450 eV, in a periodic amorphous cell of about 72 metal atoms, made self-consistent at the one k-point (¼, ¼, ¼). Each run begins with a rough one in PBEsol, which in a charged cell gives a BRMIX warning, as it starts from neutral atoms. Every run is a single point at a structure that r²SCAN relaxed in our DFT code, in a cell that a learned potential had quenched. A defect's structure is a minimum from a search about one site. It needn't be the lowest there, nor its charge the stable one. The cell has one defect for about 100 O, and a uniform background cancels any charge. Its O are matched to the perfect film's by the least movement, which also names any vacant site, and a distance from the defect is from the nearest of that site and its H. r²SCAN and LAK are meta-GGAs, and HSE06 is a screened hybrid. A shift is a core electron's binding energy, as XPS sees it, less its element's mean in the perfect cell. An initial-state shift has no hole, and is that of the depth of r²SCAN's 1s level, for the metals too. A shift with the hole comes from the cost in total energy of taking an electron from one atom's O 1s, In 3d, Ga 2p or Zn 2p shell and out of the cell, while the valence electrons relax, without spin, and the atoms and the other core electrons are held. That cost less the 1s level's depth is set against its mean over eight O, or two atoms of that metal, drawn at random from the perfect cell, and the difference is added to the initial-state shift. A defect's cell is aligned with the perfect one on the levels of the half of the atoms that lie furthest from the defect. The atoms described are any hydroxyl's O, the nearest metal to any H on metal and, where electrons are trapped, the nearby metal or pair of metals whose spheres gain most s electrons in r²SCAN. Beside an H, those must also match the metals that hold the electrons in our DFT code. If that leaves no O or no metal, the most changed one is added, which is that within 4 Å whose 1s level the defect moves most, up or down. In, Ga and Zn count as bonded to O within 2.65, 2.35 and 2.5 Å, and to H within 2.45, 2.2 and 2.25, and H to O within 1.3.", "film's_making": "The film is modelled by 6 cubic, periodic and stoichiometric cells of 156 atoms, with no surface and no hydrogen of their own. A learned potential cooled each from a melt, at 10 K/ps from 1,900 to 700 K, at no pressure. 2 more of this film's cells were dropped for beginning to crystallise. r²SCAN relaxed the cells to zero pressure, though a cube keeps a shear stress of about 1 GPa, and aged them: it put a vacancy (neutral, and +2) or a proton at each O, or a hydride beside each metal atom, relaxed, undid that and relaxed again, and kept any form that was over 0.04 eV lower with no O–O or metal–metal bond. A wider search can still find lower ones. A sputtered or ALD film isn't made so, and its structure may differ.", "known_errors": "An initial-state shift can have the wrong sign beside a defect: in our first 450 or so defects, r²SCAN's hole added 0.4 to 1.0 eV at a hydroxyl, and took 0.3 to 1.0 eV from a metal with trapped electrons, 0.2 ± 0.1 from a hydride's metal and 0.1 ± 0.2 from an O beside a vacancy. Beside a charged defect that was alone, with no free carriers, the shifts would be roughly 0.2 eV higher for each positive charge and lower for each negative one, which can be 100% of them, and that isn't added. The few drawn atoms leave the zero of the shifts with a hole unsure by about 0.04 eV, or 8% of a shift of 0.5 eV. In five defects' cells, a cutoff of 600 eV or four k-points moved r²SCAN's shifts by at most 0.01 eV, or 2% of their mean size. Between gases, such shifts were within about 5% of those of PySCF with all electrons, though each metal had only two or three gases. No larger cell was tried, and no second code has repeated a film.", "lab_check": "Against hydroxyls' measured O 1s shifts in eight crystalline hydroxides and oxyhydroxides, r²SCAN's were 14% (0.16 eV) off on average, mostly too small, which passes our bar of 25%. LAK's and HSE06's were 12% off. In amorphous InGaZnO₄, ZnGa₂O₄ and ZnAl₂O₄, seven separations of O 1s from a metal's line, less the same in that metal's own oxide, were 92% (0.23 eV) off in r²SCAN, which misses that bar, though the sources themselves scatter by 0.1 to 0.3 eV. The shifts of metal–metal bonds in GaSe and InSe had the right sign and were 33% too small, but are too few for a test. No shift at a vacancy or a hydride was checked.", "series": "XPS shifts: added H atoms in amorphous In–Ga–Zn oxide (In:Ga:Zn = 1:1:4)", "cell": {"name": "cell 2, site 98", "atoms_with_no_defect": "In12 Ga12 Zn48 O84", "side_Å": 12.43, "film's_density_g/cm³": 5.7}, "charge": "+1", "hydrogen_is": "a hydroxyl", "atoms_within_4_Å_of_the_defect_or_described_below,_by_their_numbers_in_this_cell,_xyz_in_Å": "H 156: 0.00 0.00 0.00; O 74: 0.18 -0.28 0.92; O 97: -0.66 0.89 -1.51; Zn 48: 0.74 -0.14 -2.33; Ga 23: 0.13 1.30 2.13; O 98: -0.82 2.35 0.96; Zn 24: -1.55 -1.30 1.76; Zn 52: -2.34 1.22 -0.47; Zn 30: 1.93 -0.90 1.70; In 1: 0.17 2.82 -1.02; O 141: -2.90 -0.11 0.87; Zn 42: 3.02 0.69 -0.40; O 117: -0.94 -2.89 0.79; O 140: 0.55 -2.09 -2.41; O 81: 2.07 1.18 2.19; Zn 61: -0.69 -2.96 -1.23; O 80: 2.14 2.49 -0.31; O 105: -0.86 0.00 3.22; O 82: 2.64 -0.09 -2.14; O 144: 3.18 -1.24 0.38; O 147: -3.47 0.10 -1.84; In 6: -1.97 0.41 -3.41", "about_this_form": ["The film doesn't go back once this defect is undone, so its changes include a lasting rearrangement."], "atoms": [{"line": "O 1s of atom 74", "is": "a hydroxyl's O", "neighbours_(and_how_many_O_each_metal_has)": "Ga at 1.99 Å (5 O), Zn at 2.01 Å (4 O), Zn at 2.18 Å (5 O); H at 0.979 Å", "from_the_defect_Å": 0.98, "in_the_perfect_film": "Zn at 1.97 Å (4 O), Ga at 1.98 Å (5 O), Zn at 2.01 Å (4 O), Zn at 2.05 Å (4 O)", "moved_from_there_Å": 0.32, "initial-state_shift_in_r²SCAN_eV": 0.74, "of_which_the_change_from_the_perfect_film_eV": 0.7, "shift_with_the_hole_eV": {"r²SCAN": 1.49, "LAK": 1.63, "HSE06": 1.52}}, {"line": "In 3d of atom 6", "is": "the most changed metal within 4 Å", "neighbours": "O at 2.09, 2.12, 2.17, 2.19, 2.35 and 2.46 Å; nearest metal Zn at 2.97 Å", "from_the_defect_Å": 3.96, "in_the_perfect_film": "O at 2.11, 2.11, 2.14, 2.19, 2.24 and 2.59 Å; nearest metal Zn at 3.06 Å", "moved_from_there_Å": 0.1, "initial-state_shift_in_r²SCAN_eV": 0.17, "of_which_the_change_from_the_perfect_film_eV": 0.33, "shift_with_the_hole_eV": {"r²SCAN": 0.17, "LAK": 0.2, "HSE06": 0.16}}], "other_atoms_within_4_Å": {"columns": "the atom (and its neighbours), its distance from the defect in Å, its initial-state shift in r²SCAN, and the change in that from the perfect film, in eV", "rows": ["O 97 (In2Zn2) 1.88 0.22 0.27", "Zn 48 (4 O) 2.45 0.18 0.09", "Ga 23 (5 O) 2.50 0.15 0.02", "O 98 (InGaZn2) 2.67 0.00 0.03", "Zn 24 (5 O, was 4 O) 2.68 0.22 -0.15", "Zn 52 (5 O) 2.68 -0.09 0.09", "Zn 30 (4 O) 2.73 0.45 0.04", "In 1 (5 O) 3.00 -0.17 0.07", "O 141 (GaZn3) 3.03 0.52 -0.12", "Zn 42 (4 O) 3.13 0.07 -0.03", "O 117 (InZn3) 3.14 0.17 -0.15", "O 140 (In2Zn2) 3.24 -0.02 0.01", "O 81 (Ga2Zn2) 3.24 0.67 0.11", "Zn 61 (4 O) 3.28 0.11 0.00", "O 80 (InZn3) 3.30 0.01 0.06", "O 105 (Ga2Zn2) 3.33 0.85 -0.12", "O 82 (InZn3) 3.40 -0.05 0.17", "O 144 (InZn3) 3.44 -0.40 0.09", "O 147 (InGaZn2) 3.93 -0.07 0.12"]}, "initial-state_shifts_in_r²SCAN_of_the_cell's_83_O_other_than_a_hydroxyl's": {"mean_change_from_the_perfect_film_of_the_11_within_4_Å_eV": 0.04, "greatest_eV": {"here": 1.29, "at_the_same_sites_in_the_perfect_film": 1.3}, "number_over_+0.8_eV": {"here": 3, "at_the_same_sites_in_the_perfect_film": 3}}, "rough_addition_to_the_shifts_beside_the_defect_if_it_were_alone,_with_no_background_or_free_carriers,_as_a_point_charge_in_the_film's_calculated_static_permittivity_eV": 0.22, "mean_seconds_for_one_hole_on_16_vCPUs,_with_the_last_two_starting_from_r²SCAN's_orbitals": {"the start in PBEsol": 145, "r²SCAN": 266, "LAK": 287, "HSE06": 2036}, "run_times": ["r²SCAN ground state, with core levels and field gradients, in VASP, 2 runs (156 to 157 atoms): 633 to 643 s each on 16 vCPUs (AMD EPYC).", "single points with a core hole in r²SCAN, then LAK, then HSE06, in VASP, 2 runs (157 atoms): 2,390 to 3,082 s each on 16 vCPUs (AMD EPYC).", "LAK ground state, with core levels and field gradients, in VASP (157 atoms): 791 s on 16 vCPUs (AMD EPYC).", "HSE06 ground state, with core levels and field gradients, in VASP (157 atoms): 1,755 s on 16 vCPUs (Intel Xeon)."]}